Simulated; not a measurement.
{"formula": "Sr3CaAu6Sn4", "space_group": "R-3m", "property": "Bader charges", "method": {"name": "r²SCAN, with Bader's analysis of the density", "program": "our DFT code", "known_error": "In our tests on over 100 crystals, our DFT code's and VASP's mean charges of an element differed by 0.01 e in the median, and by about 0.3 e at most, in perchlorates, where our DFT code's match a calculation with all the electrons."}, "notes": ["Sites are numbered by element in the order of the structure's list, and are given only where an element's atoms differ by 0.05 e or more.", "A Bader charge is not an oxidation state: in a salt it's usually smaller, and in an alloy it also counts how the atoms share the space.", "Our own script averages the atoms' charges, and gives any maximum of the density on a bond between two like atoms of a non-metal or metalloid to those atoms.", "Electrons between the atoms, as in an electride, count as an atom's unless the density has a maximum there.", "The values leave out spin–orbit coupling."], "structure": {"cell": {"a": 4.891, "c": 49.95}, "sites": [["Sr", "3a", 0, 0, 0], ["Sr", "6c", 0, 0, 0.0792], ["Ca", "3b", 0, 0, 0.5], ["Au", "6c", 0, 0, 0.1439], ["Au", "6c", 0, 0, 0.2943], ["Au", "6c", 0, 0, 0.4382], ["Sn", "6c", 0, 0, 0.2047], ["Sn", "6c", 0, 0, 0.3771]], "relaxed_in": "r²SCAN", "starting_structure": "a calculated one, made by putting other elements into a structure from the Materials Project or the Crystallography Open Database and relaxing it with the learned potential PET-OMat"}, "values": {"mean_charges_e": {"Sr": 1.42, "Ca": 1.39, "Au": -0.98, "Sn": 0.06}, "charges_of_unlike_sites_e": {"Au1": -0.9, "Au2": -1.1, "Au3": -0.95, "Sn1": 0.29, "Sn2": -0.16}, "mean_basin_volumes_Å3": {"Sr": 18.7, "Ca": 12.4, "Au": 28.6, "Sn": 26.2}}, "ground_state": {"method": "r²SCAN", "program": "our DFT code", "energy_above_hull_meV_per_atom": 34, "magnetic_order": "none"}, "run_times": {"this_property": ["Our DFT code, r²SCAN single point with Bader charges (14 atoms, 256 k-points): 34 s on 4 vCPUs (AMD EPYC)."]}}